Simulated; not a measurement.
{"formula": "Ba2Au4Ga3Bi", "space_group": "P-4m2", "property": "relaxed structure and formation energy", "method": {"name": "r²SCAN", "program": "dft", "known_error": "On alloys and other crystals with few anions or none in our tests, it missed measured formation enthalpies by 0.05 eV per atom and volumes by 1.5% on average. Its competing phases and elements may have used any of our builds. Put on one zero, their energies agreed within 0.13 meV per atom in nine of ten, but about one magnetic run in fifty ended in another state."}, "notes": ["A learned potential took the relaxation's first steps, and DFT finished it. No distortion of lower symmetry was looked for, except any that an order of spins or orbitals brings, so the crystal may be unstable against one.", "The values with spin–orbit coupling rest on a further run, with no atom moved. All the others leave it out.", "The hull is built from a list of measured and predicted phases of these elements, in the same method. Most of those were relaxed by a learned potential and then loosely by DFT, which in a few left the potential's cell as it was.", "In our tests the cohesive energies of 22 transition metals missed by 0.4 eV per atom on average, and a compound carries its elements' errors in proportion.", "Without spin–orbit coupling, which lowers free atoms of Tl, Pb, Bi and Po, the cohesive energy is too high.", "The states at the Fermi level are averaged over about 0.1 eV.", "A label such as Au1 counts that element's sites, in the structure's order.", "Our list of phases has no other structure of this formula, so none was compared."], "values": {"formation_energy_eV_per_atom": -0.599, "energy_above_hull_meV_per_atom": 52, "cohesive_energy_eV_per_atom": 3.46, "band_gap_eV": 0.0, "states_at_fermi_level_per_eV_per_atom": 0.52, "unenhanced_sommerfeld_coefficient_mJ_per_K2_per_mol_of_atoms": 1.22, "density_g_per_cm3": 10.03, "volume_Å3_per_atom": 24.51, "magnetic_order": "none", "formation_energy_with_spin_orbit_eV_per_atom": -0.6, "band_gap_with_spin_orbit_eV": 0.0, "states_at_fermi_level_with_spin_orbit_per_eV_per_atom": 0.48, "dimensions_of_bonding": 3, "is_polar": false, "nearest_neighbours_Å": {"Au–Ga": 2.56, "Au–Bi": 2.91, "Ba–Au": 3.51}, "neighbours": {"Ba": "8 Au (4 at 3.51 and 4 at 3.58 Å), 7 Ga (2 at 3.63, 1 at 3.64 and 4 at 3.71 Å) and 2 Bi at 3.63 Å", "Au1 and Au2": "4 Ga at 2.65 Å, 4 Au at 3.41 Å and 4 Ba at 3.51 Å", "Au3": "3 Ga (1 at 2.56 and 2 at 2.91 Å), 2 Bi at 2.91 Å and 4 Ba at 3.58 Å", "Ga1": "4 Au at 2.91 Å, 4 Bi at 3.41 Å and 4 Ba at 3.63 Å [distorted cuboctahedron]", "Ga2": "5 Au (1 at 2.56 and 4 at 2.65 Å) and 5 Ba (1 at 3.64 and 4 at 3.71 Å)", "Bi": "4 Au at 2.91 Å, 4 Ga at 3.41 Å and 4 Ba at 3.63 Å [distorted cuboctahedron]"}, "lowest_mixture_of_other_formulas": [{"formula": "BaAu3Ga4", "space_group": "P4/mmm", "share_of_atoms": 0.4, "formation_energy_eV_per_atom": -0.485, "structure_is_from": "Alexandria"}, {"formula": "BaAuBi", "space_group": "P6_3/mmc", "share_of_atoms": 0.3, "formation_energy_eV_per_atom": -0.934}, {"formula": "BaAu3Ga2", "space_group": "Cmcm", "share_of_atoms": 0.3, "formation_energy_eV_per_atom": -0.591, "structure_is_from": "Alexandria"}], "energy_above_that_mixture_meV_per_atom": 52}, "structure": {"cell": {"a": 4.823, "c": 10.538}, "sites": [["Ba", "2g", 0, 0.5, 0.242], ["Au", "1a", 0, 0, 0], ["Au", "1b", 0.5, 0.5, 0], ["Au", "2g", 0, 0.5, 0.6538], ["Ga", "1c", 0.5, 0.5, 0.5], ["Ga", "2g", 0, 0.5, 0.8964], ["Bi", "1d", 0, 0, 0.5]], "relaxed_in": "r²SCAN", "before_relaxation": {"source": "a calculated one from the Alexandria database", "space_group": "P-4m2", "cell": {"a": 4.908, "c": 10.546}, "sites": [["Ba", "2g", 0, 0.5, 0.2413], ["Au", "1a", 0, 0, 0], ["Au", "1b", 0.5, 0.5, 0], ["Au", "2g", 0, 0.5, 0.6532], ["Ga", "1c", 0.5, 0.5, 0.5], ["Ga", "2g", 0, 0.5, 0.898], ["Bi", "1d", 0, 0, 0.5]]}}, "notes_on_the_results": {"notes": ["The formation energy is relative to bcc Ba, fcc Au, α-Ga and rhombohedral Bi.", "No lower state came from starting with parallel or opposed spins."]}, "run_times": {"relaxation_and_ground_state": ["The learned potential PET-MAD, first guess at the structure, which DFT may not use (10 atoms): 15 s on 4 vCPUs (AMD EPYC).", "r²SCAN single point, 10 runs: from 10 s (10 atoms, 128 k-points, light settings) to 60 s (20 atoms, 64 k-points, spin-polarised, light settings) on 4 vCPUs (AMD EPYC), summing to 4.8 min.", "r²SCAN single point (20 atoms, 64 k-points, spin-polarised, light settings): 30 s on 16 vCPUs (AMD EPYC).", "r²SCAN relaxation (10 atoms, 192 k-points, 6 steps): 16 s on 16 vCPUs (AMD EPYC).", "r²SCAN single point with band energies (10 atoms, 192 k-points, bands at 93 k-points): 17 s on 16 vCPUs (AMD EPYC).", "r²SCAN single point with density of states (10 atoms, 72 k-points, 576-point k-mesh for the density of states): 33 s on 4 vCPUs (AMD EPYC).", "r²SCAN+SOC single point with density of states (10 atoms, 72 k-points, 576-point k-mesh for the density of states): 28 s on 16 vCPUs (AMD EPYC).", "Together these used 46 vCPU-minutes."]}}